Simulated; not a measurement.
{"subject": "A step of wet etching: the Si–O bond of SiF₃–OSi(CH₃)₃, attacked in water by HF with H₃O⁺, with 3 further water molecules", "context": "The cluster is a free molecule that stands for one site of a silylated oxide or low-k film, with no lattice to hold it. The etchant is met in acidified HF. Clusters and etchants are crossed systematically, so this needn't be a workable etch, and one step's rate isn't a film's etch rate.", "cluster_smiles": "C[Si](C)(C)[O:2][Si:1](F)(F)F", "etchant_smiles": "[FH:3].[OH3+]", "numbered_atoms": "1 is the centre, 2 leaves it, and 3 or an atom like it attacks. Protons on N, O, S and halogens are free to move, so the names are of the starting forms.", "total_charge": 1, "method": {"search": "A learned potential (OrbMol-v2), with a correction for the solvent that we fitted to DFT, searched at random for the complexes, intermediates and saddles, with protons passing directly or by way of the other molecules. It kept only paths on which the named etchant breaks the named bond, though a water may bind the centre too, and which leave the cluster's other bonds whole. So an attack by another of the molecules, on another bond or on a capping group may be faster. Most of that search ran on a quicker network that we taught to copy the potential, which then refined the lowest. All structures are closed shells, so no path by way of radicals, or of the solid's own electrons and holes, was searched.", "structures_and_vibrations": "B3LYP-D4 in PySCF, in a C-PCM continuum of water with SMD's radii (but at least 2 Å for metals), then converged the lowest candidates, followed each saddle downhill to both its ends by relaxations in short steps, and gave the vibrations, by differences of its forces. Its basis is def2-SVP on H to F, and def2-TZVP on heavier atoms without the main groups' f functions, with diffuse functions on N, chalcogens and halogens. Every structure, vibration and energy here is from DFT or beyond. ", "energies": "Final energies are single points by PySCF, in the def2-TZVPD basis with density fitting, in SMD's continuum of water at 25 °C, with SMD18's radii for Br and I and at least 2 Å for each metal. Elements past Kr have def2's scalar-relativistic core potentials, and there is no other relativity, no spin–orbit coupling and no counterpoise correction. The second continuum is C-PCM, with 1.2 times the van der Waals radii (1.32 Å for H, and at least 2.4 Å for metals) and no surface tensions. The values in a vacuum are on the same structures. There most ions with two or more negative charges don't bind their last electrons, which only the basis holds in. CCSD(T) is a composite estimate of its basis limit in a vacuum, with ωB97M-V's solvation energy added: Hartree–Fock in quadruple zeta, MP2's correlation extrapolated from triple and quadruple zeta (both by PySCF), and Psi4's DLPNO-CCSD(T) less its local MP2 in triple zeta, with its normal cut-offs, but for a tight one on pairs and looser ones on triples. The bases are jun-cc-pV(n+d)Z for H, B to F and Al to Cl, cc-pwCVnZ for the d block, and aug-cc-pwCVnZ less its highest diffuse shell for the heavier p block, with core potentials from Cu on. The d block's outer cores and the heavier p block's d shells are correlated, and other cores are frozen. On 14 small reactions of ours, the local approximation was 0.014 eV (0.6% of their mean size) from canonical CCSD(T) on average, and at most 0.04 eV (3%), and bound every complex a little too weakly.", "charges_and_bond_orders": "Charges, Wiberg's bond orders (both in intrinsic atomic orbitals) and frontier levels are ωB97M-V's in SMD. Atoms are numbered by their lines in that point's own structure, and angles are in degrees.", "free_energies": "A free energy adds to each method's energy the zero-point and thermal terms of a rigid rotor and harmonic oscillator, with Grimme's free-rotor entropy for soft modes, at 1 mol/L. Each state is the lowest arrangement that was found for it, with no symmetry number or entropy of conformers, so values are for one bond. Changes of conformer and of hydrogen bonds, the moves of protons away from an intermediate's centre or within the reactants' and products' complexes, and a metal's uptake of water are all taken to be fast.", "barriers_and_rates": "The barrier is the largest rise in free energy along the path, from the separate reactants, their complex, or any intermediate that is reached before that rise's top. B3LYP-D4, with estimated thermal terms, judges which minima off the path are so reached. But where such a minimum seemed deep enough to raise the barrier, and its way in lay within about 30 kJ/mol of that top, ωB97M-V at 25 °C settles it for all methods. Every method's barrier is along the path that is lowest by ωB97M-V, which needn't be its own lowest. Rates are Eyring's, with no tunnelling or recrossing. The continuum is that of pure water at 25 °C at every temperature, which is a rough stand-in for a hot or concentrated bath, and its own entropy is counted in the energy. Bringing molecules together costs a gas's entropy here, so a barrier from the separate reactants probably grows too fast with temperature, by roughly 15 kJ/mol in 100 K, and these rates give no reliable activation energy."}, "known_errors": "These calculations missed their check against measurements, in every method. On 31 measured rates of molecules in water, ωB97M-V's barriers are 13 kJ/mol (17%) off on average, which is over a hundredfold in rate. It orders 49 of 53 clearly different pairs of molecules' rates rightly, but its differences are about as far off as the measured ones are large. Against 19 etch rates of Si, Ge and their compounds, each taken as one site's barrier, it's 27 kJ/mol (30%) off, and orders only 16 of 21 clear pairs rightly, so it doesn't predict selectivities. Its 22 activation energies are 30 kJ/mol (51%) too low on average. No molecule tested an oxidation, fluoride's attack on Si, or any bond of Si or Ge but Si–O, and nothing tested HfO₂, ZrO₂, a low-k film or any III–V compound but AlN. For Si–O bonds, ωB97M-V's barriers are 13 kJ/mol (19%) too high on average for four methylsiloxanes with H₃O⁺ and OH⁻, but 30 (30%) too low against six etch rates of silica. In our own tests, three new searches in place of the one, with an earlier and less thorough way of following them up, moved 102 barriers by 4 kJ/mol (6%) on average, 13 of them by over 10, and by at most 26. Converging and vibrating the structures again in a triple-zeta basis on every atom moved 21 smaller cases' barriers by 1.2 kJ/mol (1.4%) on average, and by at most 4. The forces leave out the grid's response. Adding it, on a finer grid, moved 34 structures' free energies by 0.3 kJ/mol on average (0.4% of a typical barrier), and by at most 3.", "separate_reactants": {"about": "The zero of every level is the cluster alone at 1 mol/L, and the etchant together with its waters at 1 mol/L, each in the continuum. That leaves out the coming together of HF and H₃O⁺ from a dilute bath, whose free energy is +21 kJ/mol by ωB97M-V at 1 mol/L, from three waters round each.", "cluster": {"centre": "Si6", "centre's_charge": 2.14, "centre's_neighbours": [{"atoms": "Si6–O5", "group": "O(Si), which leaves", "length_ang": 1.567, "bond_order": 0.84, "charge": -1.01, "hydrogen_bonds_accepted": 0}, {"atoms": "Si6–F7", "group": "F", "length_ang": 1.59, "bond_order": 0.65, "charge": -0.57, "hydrogen_bonds_accepted": 0, "angle_from_the_leaving_atom": 113}, {"atoms": "Si6–F8", "group": "F", "length_ang": 1.588, "bond_order": 0.66, "charge": -0.57, "hydrogen_bonds_accepted": 0, "angle_from_the_leaving_atom": 112}, {"atoms": "Si6–F9", "group": "F", "length_ang": 1.59, "bond_order": 0.65, "charge": -0.57, "hydrogen_bonds_accepted": 0, "angle_from_the_leaving_atom": 113}], "highest_filled_eV": -10.622, "lowest_empty_eV": 0.702}, "etchant_with_its_waters": {"molecules": "HF + H₃O⁺ + 3 H₂O", "highest_filled_eV": -12.274, "imaginary_modes_counted_as_real_per_cm": ["30i"]}}, "mechanism": "associative: the centre takes a new group, and the bond breaks afterwards", "lowest_path_found": [{"point": "the reactants' complex", "molecules": "Si₂C₃H₉OF₃ + HF + H₃O⁺ + 3 H₂O", "free_energy_at_25_C_kJ_per_mol": {"ωB97M-V": 33.8, "PBE0-D3(BJ)": 36.1, "r²SCAN-D4": 34.3, "LC-ωPBE-D3(BJ)": 37.7, "ωB97M-V in C-PCM": 48.7}, "energy_without_thermal_terms_by_ωB97M-V_kJ_per_mol": -32.3, "centre": "Si6", "centre's_charge": 2.12, "centre's_neighbours": [{"atoms": "Si6–O5", "group": "O(Si), which leaves", "length_ang": 1.584, "bond_order": 0.81, "charge": -1.0, "hydrogen_bonds_accepted": 1}, {"atoms": "Si6–F7", "group": "F", "length_ang": 1.584, "bond_order": 0.66, "charge": -0.56, "hydrogen_bonds_accepted": 0, "angle_from_the_leaving_atom": 112}, {"atoms": "Si6–F8", "group": "F", "length_ang": 1.592, "bond_order": 0.65, "charge": -0.57, "hydrogen_bonds_accepted": 0, "angle_from_the_leaving_atom": 111}, {"atoms": "Si6–F9", "group": "F", "length_ang": 1.585, "bond_order": 0.66, "charge": -0.56, "hydrogen_bonds_accepted": 0, "angle_from_the_leaving_atom": 114}], "imaginary_modes_counted_as_real_per_cm": ["32i"]}, {"point": "saddle 1", "what": "Between the two ends of its descents, Si6–F10 forms and H24 moves from F10 to O12.", "unstable_mode_per_cm": "196i", "that_mode_mostly_changes": ["Si6–F10"], "free_energy_at_25_C_kJ_per_mol": {"ωB97M-V": 53.8, "PBE0-D3(BJ)": 59.9, "r²SCAN-D4": 54.4, "LC-ωPBE-D3(BJ)": 59.5, "ωB97M-V in C-PCM": 80.7}, "energy_without_thermal_terms_by_ωB97M-V_kJ_per_mol": -22.9, "centre": "Si6", "centre's_charge": 2.07, "centre's_neighbours": [{"atoms": "Si6–O5", "group": "O(Si), which leaves", "length_ang": 1.601, "bond_order": 0.77, "charge": -1.0, "hydrogen_bonds_accepted": 1}, {"atoms": "Si6–F7", "group": "F", "length_ang": 1.595, "bond_order": 0.65, "charge": -0.57, "hydrogen_bonds_accepted": 0, "angle_from_the_leaving_atom": 116}, {"atoms": "Si6–F8", "group": "F", "length_ang": 1.625, "bond_order": 0.6, "charge": -0.6, "hydrogen_bonds_accepted": 0, "angle_from_the_leaving_atom": 103}, {"atoms": "Si6–F9", "group": "F", "length_ang": 1.597, "bond_order": 0.65, "charge": -0.57, "hydrogen_bonds_accepted": 0, "angle_from_the_leaving_atom": 119}, {"atoms": "Si6–F10", "group": "F", "length_ang": 2.25, "bond_order": 0.2, "charge": -0.58, "hydrogen_bonds_accepted": 2, "angle_from_the_leaving_atom": 84}], "other_changing_bonds": [{"atoms": "F10–H24", "length_ang": 1.362, "bond_order": 0.24}, {"atoms": "O12–H24", "length_ang": 1.061, "bond_order": 0.58}]}, {"point": "intermediate 1", "what": "an adduct", "molecules": "Si₂C₃H₉OF₄⁻ + 2 H₃O⁺ + 2 H₂O", "free_energy_at_25_C_kJ_per_mol": {"ωB97M-V": 32.0, "PBE0-D3(BJ)": 39.8, "r²SCAN-D4": 34.6, "LC-ωPBE-D3(BJ)": 37.4, "ωB97M-V in C-PCM": 59.3}, "energy_without_thermal_terms_by_ωB97M-V_kJ_per_mol": -49.5, "centre": "Si6", "centre's_charge": 2.05, "centre's_neighbours": [{"atoms": "Si6–O5", "group": "O(Si), which leaves", "length_ang": 1.662, "bond_order": 0.67, "charge": -0.97, "hydrogen_bonds_accepted": 1}, {"atoms": "Si6–F7", "group": "F", "length_ang": 1.64, "bond_order": 0.59, "charge": -0.59, "hydrogen_bonds_accepted": 1, "angle_from_the_leaving_atom": 119}, {"atoms": "Si6–F8", "group": "F", "length_ang": 1.628, "bond_order": 0.61, "charge": -0.59, "hydrogen_bonds_accepted": 0, "angle_from_the_leaving_atom": 120}, {"atoms": "Si6–F9", "group": "F", "length_ang": 1.673, "bond_order": 0.54, "charge": -0.62, "hydrogen_bonds_accepted": 0, "angle_from_the_leaving_atom": 94}, {"atoms": "Si6–F10", "group": "F", "length_ang": 1.727, "bond_order": 0.48, "charge": -0.59, "hydrogen_bonds_accepted": 1, "angle_from_the_leaving_atom": 90}]}, {"point": "saddle 2", "what": "Between the two ends of its descents, H24 moves from O14 to O5.", "unstable_mode_per_cm": "334i", "that_mode_mostly_changes": ["O14–H24", "O5–H24"], "free_energy_at_25_C_kJ_per_mol": {"ωB97M-V": 32.2, "PBE0-D3(BJ)": 40.0, "r²SCAN-D4": 31.7, "LC-ωPBE-D3(BJ)": 37.5, "ωB97M-V in C-PCM": 50.6}, "energy_without_thermal_terms_by_ωB97M-V_kJ_per_mol": -34.6, "centre": "Si6", "centre's_charge": 2.07, "centre's_neighbours": [{"atoms": "Si6–O5", "group": "OH(Si), which leaves", "length_ang": 1.709, "bond_order": 0.59, "charge": -0.87, "hydrogen_bonds_accepted": 0}, {"atoms": "Si6–F7", "group": "F", "length_ang": 1.627, "bond_order": 0.62, "charge": -0.59, "hydrogen_bonds_accepted": 0, "angle_from_the_leaving_atom": 122}, {"atoms": "Si6–F8", "group": "F", "length_ang": 1.648, "bond_order": 0.58, "charge": -0.57, "hydrogen_bonds_accepted": 1, "angle_from_the_leaving_atom": 117}, {"atoms": "Si6–F9", "group": "F", "length_ang": 1.669, "bond_order": 0.54, "charge": -0.63, "hydrogen_bonds_accepted": 0, "angle_from_the_leaving_atom": 90}, {"atoms": "Si6–F10", "group": "F", "length_ang": 1.665, "bond_order": 0.54, "charge": -0.62, "hydrogen_bonds_accepted": 0, "angle_from_the_leaving_atom": 91}], "other_changing_bonds": [{"atoms": "O5–H24", "length_ang": 1.153, "bond_order": 0.46}, {"atoms": "O14–H24", "length_ang": 1.28, "bond_order": 0.35}], "other_imaginary_modes_counted_as_real_per_cm": ["14i"]}, {"point": "intermediate 2", "what": "an adduct", "molecules": "Si₂C₃H₁₀OF₄ + H₃O⁺ + 3 H₂O", "free_energy_at_25_C_kJ_per_mol": {"ωB97M-V": 22.4, "PBE0-D3(BJ)": 31.5, "r²SCAN-D4": 27.7, "LC-ωPBE-D3(BJ)": 27.9, "ωB97M-V in C-PCM": 35.6}, "energy_without_thermal_terms_by_ωB97M-V_kJ_per_mol": -46.0, "centre": "Si6", "centre's_charge": 2.08, "centre's_neighbours": [{"atoms": "Si6–O5", "group": "OH(Si), which leaves", "length_ang": 1.831, "bond_order": 0.46, "charge": -0.82, "hydrogen_bonds_accepted": 0}, {"atoms": "Si6–F7", "group": "F", "length_ang": 1.653, "bond_order": 0.58, "charge": -0.62, "hydrogen_bonds_accepted": 0, "angle_from_the_leaving_atom": 177}, {"atoms": "Si6–F8", "group": "F", "length_ang": 1.615, "bond_order": 0.62, "charge": -0.58, "hydrogen_bonds_accepted": 0, "angle_from_the_leaving_atom": 88}, {"atoms": "Si6–F9", "group": "F", "length_ang": 1.623, "bond_order": 0.61, "charge": -0.58, "hydrogen_bonds_accepted": 0, "angle_from_the_leaving_atom": 87}, {"atoms": "Si6–F10", "group": "F", "length_ang": 1.622, "bond_order": 0.6, "charge": -0.57, "hydrogen_bonds_accepted": 1, "angle_from_the_leaving_atom": 90}], "imaginary_modes_counted_as_real_per_cm": ["8i"]}, {"point": "saddle 3", "what": "Between the two ends of its descents, Si6–O14 forms.", "unstable_mode_per_cm": "54i", "that_mode_mostly_changes": ["Si6–O14"], "free_energy_at_25_C_kJ_per_mol": {"ωB97M-V": 30.6, "PBE0-D3(BJ)": 42.1, "r²SCAN-D4": 37.5, "LC-ωPBE-D3(BJ)": 36.0, "ωB97M-V in C-PCM": 47.7}, "energy_without_thermal_terms_by_ωB97M-V_kJ_per_mol": -45.3, "centre": "Si6", "centre's_charge": 2.08, "centre's_neighbours": [{"atoms": "Si6–O5", "group": "OH(Si), which leaves", "length_ang": 1.832, "bond_order": 0.45, "charge": -0.81, "hydrogen_bonds_accepted": 0}, {"atoms": "Si6–F7", "group": "F", "length_ang": 1.655, "bond_order": 0.58, "charge": -0.62, "hydrogen_bonds_accepted": 0, "angle_from_the_leaving_atom": 172}, {"atoms": "Si6–F8", "group": "F", "length_ang": 1.624, "bond_order": 0.6, "charge": -0.59, "hydrogen_bonds_accepted": 0, "angle_from_the_leaving_atom": 86}, {"atoms": "Si6–F9", "group": "F", "length_ang": 1.623, "bond_order": 0.6, "charge": -0.59, "hydrogen_bonds_accepted": 0, "angle_from_the_leaving_atom": 86}, {"atoms": "Si6–F10", "group": "F", "length_ang": 1.613, "bond_order": 0.61, "charge": -0.59, "hydrogen_bonds_accepted": 0, "angle_from_the_leaving_atom": 92}, {"atoms": "Si6–O14", "group": "OH₂", "length_ang": 3.304, "bond_order": 0, "charge": -0.71, "hydrogen_bonds_accepted": 1, "angle_from_the_leaving_atom": 74}]}, {"point": "intermediate 3", "what": "an adduct", "molecules": "Si₂C₃H₁₂O₂F₄ + H₃O⁺ + 2 H₂O", "free_energy_at_25_C_kJ_per_mol": {"ωB97M-V": 13.2, "PBE0-D3(BJ)": 30.0, "r²SCAN-D4": 20.4, "LC-ωPBE-D3(BJ)": 19.0, "ωB97M-V in C-PCM": 30.8}, "energy_without_thermal_terms_by_ωB97M-V_kJ_per_mol": -66.5, "centre": "Si6", "centre's_charge": 2.0, "centre's_neighbours": [{"atoms": "Si6–O5", "group": "OH(Si), which leaves", "length_ang": 1.841, "bond_order": 0.43, "charge": -0.81, "hydrogen_bonds_accepted": 0}, {"atoms": "Si6–F7", "group": "F", "length_ang": 1.66, "bond_order": 0.53, "charge": -0.62, "hydrogen_bonds_accepted": 0, "angle_from_the_leaving_atom": 87}, {"atoms": "Si6–F8", "group": "F", "length_ang": 1.679, "bond_order": 0.52, "charge": -0.59, "hydrogen_bonds_accepted": 1, "angle_from_the_leaving_atom": 91}, {"atoms": "Si6–F9", "group": "F", "length_ang": 1.664, "bond_order": 0.56, "charge": -0.63, "hydrogen_bonds_accepted": 0, "angle_from_the_leaving_atom": 175}, {"atoms": "Si6–F10", "group": "F", "length_ang": 1.663, "bond_order": 0.54, "charge": -0.63, "hydrogen_bonds_accepted": 0, "angle_from_the_leaving_atom": 87}, {"atoms": "Si6–O13", "group": "OH₂", "length_ang": 1.942, "bond_order": 0.36, "charge": -0.67, "hydrogen_bonds_accepted": 0, "angle_from_the_leaving_atom": 86}]}, {"point": "saddle 4", "what": "Between the two ends of its descents, Si6–O5 breaks.", "unstable_mode_per_cm": "52i", "that_mode_mostly_changes": ["O5–Si6"], "free_energy_at_25_C_kJ_per_mol": {"ωB97M-V": 41.5, "PBE0-D3(BJ)": 51.1, "r²SCAN-D4": 44.4, "LC-ωPBE-D3(BJ)": 45.9, "ωB97M-V in C-PCM": 56.5}, "energy_without_thermal_terms_by_ωB97M-V_kJ_per_mol": -29.3, "centre": "Si6", "centre's_charge": 2.07, "centre's_neighbours": [{"atoms": "Si6–O5", "group": "OH(Si), which leaves", "length_ang": 3.024, "bond_order": 0.04, "charge": -0.81, "hydrogen_bonds_accepted": 1}, {"atoms": "Si6–F7", "group": "F", "length_ang": 1.656, "bond_order": 0.56, "charge": -0.62, "hydrogen_bonds_accepted": 0, "angle_from_the_leaving_atom": 91}, {"atoms": "Si6–F8", "group": "F", "length_ang": 1.618, "bond_order": 0.61, "charge": -0.6, "hydrogen_bonds_accepted": 0, "angle_from_the_leaving_atom": 171}, {"atoms": "Si6–F9", "group": "F", "length_ang": 1.657, "bond_order": 0.56, "charge": -0.62, "hydrogen_bonds_accepted": 0, "angle_from_the_leaving_atom": 76}, {"atoms": "Si6–F10", "group": "F", "length_ang": 1.64, "bond_order": 0.6, "charge": -0.6, "hydrogen_bonds_accepted": 0, "angle_from_the_leaving_atom": 69}, {"atoms": "Si6–O13", "group": "OH₂", "length_ang": 1.747, "bond_order": 0.53, "charge": -0.71, "hydrogen_bonds_accepted": 0, "angle_from_the_leaving_atom": 77}], "other_imaginary_modes_counted_as_real_per_cm": ["11i"]}, {"point": "the products' complex", "molecules": "SiHOF₄⁻ + SiC₃H₁₁O⁺ + H₃O⁺ + 2 H₂O", "free_energy_at_25_C_kJ_per_mol": {"ωB97M-V": 28.4, "PBE0-D3(BJ)": 32.1, "r²SCAN-D4": 28.7, "LC-ωPBE-D3(BJ)": 29.0, "ωB97M-V in C-PCM": 44.3}, "energy_without_thermal_terms_by_ωB97M-V_kJ_per_mol": -38.2, "centre": "Si6", "centre's_charge": 2.06, "centre's_neighbours": [{"atoms": "Si6–O5", "group": "OH₂(Si), which leaves", "length_ang": 4.399, "bond_order": 0, "charge": -0.72, "hydrogen_bonds_accepted": 0}, {"atoms": "Si6–F7", "group": "F", "length_ang": 1.678, "bond_order": 0.54, "charge": -0.64, "hydrogen_bonds_accepted": 0}, {"atoms": "Si6–F8", "group": "F", "length_ang": 1.705, "bond_order": 0.49, "charge": -0.61, "hydrogen_bonds_accepted": 1}, {"atoms": "Si6–F9", "group": "F", "length_ang": 1.627, "bond_order": 0.61, "charge": -0.6, "hydrogen_bonds_accepted": 0}, {"atoms": "Si6–F10", "group": "F", "length_ang": 1.628, "bond_order": 0.6, "charge": -0.59, "hydrogen_bonds_accepted": 0}, {"atoms": "Si6–O13", "group": "OH", "length_ang": 1.678, "bond_order": 0.65, "charge": -0.84, "hydrogen_bonds_accepted": 1}], "imaginary_modes_counted_as_real_per_cm": ["5i"]}], "barrier": {"at_25_C_kJ_per_mol": {"ωB97M-V": 53.8, "PBE0-D3(BJ)": 59.9, "r²SCAN-D4": 54.4, "LC-ωPBE-D3(BJ)": 59.5, "ωB97M-V in C-PCM": 80.7}, "range_over_the_methods_kJ_per_mol": 26.9, "that_range_as_percent_of_ωB97M-V's_barrier": 50, "by_ωB97M-V_it_runs": "from the separate reactants to saddle 1", "its_parts_by_ωB97M-V_kJ_per_mol": {"energy_in_a_vacuum": 24.6, "the_continuum": -47.5, "zero_point_energy": 17.2, "thermal_enthalpy": -1.2, "minus_T_times_entropy": 60.7}, "the_same_rise_by_the_structures'_B3LYP-D4_kJ_per_mol": 53.4}, "rates": [{"celsius": 25, "barrier_by_ωB97M-V_kJ_per_mol": 53.8, "log10_of_the_rate_per_second_with_1_mol_per_L_of_etchant_with_its_parts_together": {"ωB97M-V": 3.4, "PBE0-D3(BJ)": 2.3, "r²SCAN-D4": 3.3, "LC-ωPBE-D3(BJ)": 2.4, "ωB97M-V in C-PCM": -1.3}}, {"celsius": 80, "barrier_by_ωB97M-V_kJ_per_mol": 65.1, "log10_of_the_rate_per_second_with_1_mol_per_L_of_etchant_with_its_parts_together": {"ωB97M-V": 3.2, "PBE0-D3(BJ)": 2.3, "r²SCAN-D4": 3.1, "LC-ωPBE-D3(BJ)": 2.4, "ωB97M-V in C-PCM": -0.8}}], "net_reaction": {"about": "That bond's reaction with the neutral reagent, between separate molecules in the continuum with no explicit water, each at 1 mol/L but for water, which is pure. Against eight measured equilibria, ωB97M-V's net reactions are 28 kJ/mol (109%) too favourable for the four in which HF replaces a borate's OH, and 6 (47%) off on average for the rest. Against the NBS tables (Wagman et al., J. Phys. Chem. Ref. Data 11, Suppl. 2, 1982), ωB97M-V in SMD hydrates a lone HF 14 kJ/mol (43%) too weakly, and a water 4 kJ/mol (16%) too strongly, which by itself makes the side with HF too high.", "smiles": "C[Si](C)(C)O[Si](F)(F)F + F >> C[Si](C)(C)O + F[Si](F)(F)F", "free_energy_at_25_C_kJ_per_mol": {"ωB97M-V": 0.4, "PBE0-D3(BJ)": 2.4, "r²SCAN-D4": -3.7, "LC-ωPBE-D3(BJ)": 5.7, "CCSD(T)": -1.7, "ωB97M-V in C-PCM": 2.8}, "energy_without_thermal_terms_by_ωB97M-V_kJ_per_mol": 8.8}, "starts_in_the_search": 9876, "series": ["SiF₃ bound to another Si through O, in which what changes is the group that leaves", "SiF₃–OSi(CH₃)₃ with each etchant"], "structures_ang": {"the separate cluster": ["C 1.600 0.469 -0.942", "Si 0.142 -0.435 -0.227", "C 0.610 -1.481 1.236", "C -0.806 -1.387 -1.507", "O -0.926 0.749 0.353", "Si -1.264 2.105 1.062", "F -1.073 2.047 2.640", "F -2.774 2.532 0.816", "F -0.369 3.318 0.557", "H 1.290 1.130 -1.768", "H 2.099 1.084 -0.174", "H 2.338 -0.249 -1.336", "H 1.304 -2.281 0.927", "H -0.279 -1.954 1.684", "H 1.109 -0.876 2.010", "H -1.126 -0.730 -2.333", "H -1.702 -1.856 -1.069", "H -0.175 -2.185 -1.931"], "the reactants' complex": ["C -0.522 0.281 -2.806", "Si -1.265 -0.290 -1.201", "C -2.780 -1.333 -1.451", "C -1.540 1.100 -0.006", "O -0.109 -1.320 -0.463", "Si 1.031 -2.349 -0.848", "F 1.839 -2.838 0.423", "F 0.419 -3.672 -1.489", "F 2.058 -1.808 -1.926", "F 2.752 -0.098 0.348", "O -0.576 -1.365 2.426", "O 2.099 2.113 -0.248", "O 1.484 0.095 2.606", "O 0.864 2.592 2.174", "H -1.226 0.953 -3.325", "H -0.310 -0.568 -3.476", "H 0.416 0.834 -2.637", "H -3.580 -0.739 -1.924", "H -3.160 -1.713 -0.488", "H -2.563 -2.195 -2.102", "H -2.322 1.773 -0.394", "H -0.620 1.687 0.130", "H -1.866 0.727 0.978", "H 2.470 0.867 0.030", "H -0.619 -1.532 1.466", "H -0.459 -2.237 2.838", "H 0.638 -0.512 2.568", "H 1.465 2.122 -0.984", "H 1.600 2.420 0.549", "H 2.021 -0.091 1.781", "H 1.192 1.064 2.522", "H -0.087 2.788 2.150", "H 1.254 3.244 2.780"], "saddle 1": ["C -0.583 0.272 -2.817", "Si -1.239 -0.259 -1.160", "C -2.711 -1.384 -1.300", "C -1.569 1.193 -0.049", "O -0.012 -1.166 -0.404", "Si 1.283 -2.025 -0.790", "F 1.924 -2.899 0.380", "F 0.678 -3.240 -1.684", "F 2.307 -1.454 -1.874", "F 2.384 -0.458 0.392", "O -0.732 -1.377 2.392", "O 2.117 1.870 -0.203", "O 1.388 -0.002 2.646", "O 0.987 2.562 2.046", "H -1.340 0.870 -3.350", "H -0.330 -0.594 -3.450", "H 0.321 0.893 -2.702", "H -3.556 -0.856 -1.771", "H -3.037 -1.730 -0.305", "H -2.474 -2.269 -1.913", "H -2.428 1.770 -0.431", "H -0.697 1.863 -0.013", "H -1.804 0.870 0.977", "H 2.243 0.832 -0.019", "H -0.652 -1.521 1.428", "H -0.677 -2.258 2.794", "H 0.505 -0.544 2.640", "H 1.529 1.987 -0.972", "H 1.644 2.244 0.615", "H 1.855 -0.246 1.772", "H 1.165 0.971 2.553", "H 0.062 2.857 1.991", "H 1.449 3.230 2.581"], "intermediate 1": ["C -0.454 -0.910 -2.343", "Si -0.950 -1.360 -0.608", "C 0.378 -2.378 0.209", "C -2.593 -2.226 -0.516", "O -1.026 0.081 0.319", "Si -1.730 1.555 0.013", "F -1.081 2.517 -1.146", "F -2.965 2.082 0.933", "F -2.812 0.942 -1.106", "F -0.660 2.304 1.142", "O 2.671 0.172 1.890", "O 0.200 -0.089 2.558", "O 1.725 2.209 -1.829", "O 1.893 2.384 0.681", "H -1.221 -0.303 -2.847", "H 0.493 -0.346 -2.343", "H -0.301 -1.829 -2.933", "H 0.111 -2.646 1.244", "H 0.520 -3.314 -0.355", "H 1.341 -1.842 0.227", "H -2.889 -2.389 0.533", "H -2.523 -3.213 -1.005", "H -3.386 -1.650 -1.016", "H 2.278 1.546 1.082", "H 0.927 2.403 0.935", "H 3.003 -0.558 1.339", "H 3.320 0.289 2.606", "H 1.201 -0.047 2.352", "H 0.007 -0.964 2.944", "H 0.768 2.348 -1.954", "H 2.158 2.936 -2.306", "H -0.308 -0.014 1.659", "H 1.905 2.309 -0.361"], "saddle 2": ["C 0.141 1.858 -2.013", "Si 0.067 2.011 -0.163", "C 1.761 2.192 0.565", "C -1.147 3.309 0.369", "O -0.602 0.462 0.339", "Si -1.144 -0.086 1.864", "F -2.562 0.401 2.495", "F -0.177 -1.153 2.666", "F -1.912 -1.367 1.119", "F -0.367 1.178 2.617", "O -0.961 -3.629 -0.431", "O 1.092 -2.974 1.015", "O 2.168 -1.429 -0.641", "O -0.575 -1.163 -1.466", "H -0.847 1.628 -2.444", "H 0.479 2.820 -2.432", "H 0.853 1.081 -2.331", "H 2.376 1.306 0.340", "H 2.253 3.069 0.112", "H 1.732 2.334 1.655", "H -2.149 3.092 -0.034", "H -1.215 3.387 1.463", "H -0.827 4.287 -0.028", "H -0.655 -0.315 -0.511", "H -1.789 -3.703 0.074", "H -0.903 -4.432 -0.975", "H 0.284 -3.322 0.503", "H 1.596 -2.333 0.344", "H 0.738 -2.418 1.746", "H 2.837 -1.863 -1.195", "H 1.424 -1.217 -1.239", "H -0.816 -2.081 -1.170", "H -1.153 -0.930 -2.212"], "intermediate 2": ["C 1.271 0.422 -2.269", "Si -0.326 1.096 -1.608", "C -1.809 0.175 -2.228", "C -0.459 2.934 -1.810", "O -0.233 0.774 0.117", "Si -1.546 0.558 1.376", "F -2.699 0.415 2.552", "F -2.340 1.769 0.659", "F -0.378 0.752 2.486", "F -1.828 -0.936 0.813", "O 0.057 -2.727 -0.355", "O 2.215 0.448 0.977", "O 0.415 -1.860 3.729", "O 1.678 -2.083 1.508", "H 1.279 0.519 -3.367", "H 1.389 -0.643 -2.017", "H 2.138 0.976 -1.875", "H -1.905 0.354 -3.312", "H -1.703 -0.909 -2.069", "H -2.741 0.514 -1.749", "H 0.382 3.443 -1.311", "H -0.425 3.190 -2.882", "H -1.401 3.320 -1.393", "H 1.027 -2.375 0.761", "H -0.201 -3.662 -0.341", "H -0.755 -2.229 -0.152", "H 1.964 -1.143 1.298", "H 2.458 0.974 1.758", "H 2.897 0.629 0.308", "H -0.392 -2.399 3.774", "H 0.107 -0.939 3.766", "H 0.711 0.676 0.468", "H 1.151 -2.034 2.390"], "saddle 3": ["C -1.522 -1.446 -0.141", "Si -0.986 0.012 -1.153", "C -2.393 0.906 -1.964", "C 0.371 -0.435 -2.339", "O -0.219 1.174 -0.086", "Si -0.896 2.360 1.135", "F -1.453 3.274 2.398", "F 0.624 2.479 1.692", "F -2.120 1.310 1.323", "F -1.214 3.455 -0.006", "O 1.910 -2.978 0.063", "O 2.399 1.148 -0.228", "O 2.133 -0.857 1.480", "O 0.029 -0.314 2.842", "H -2.333 -1.187 0.555", "H -1.884 -2.240 -0.815", "H -0.677 -1.851 0.437", "H -2.035 1.788 -2.518", "H -2.887 0.229 -2.681", "H -3.147 1.232 -1.232", "H 1.215 -0.915 -1.819", "H 0.747 0.449 -2.877", "H -0.019 -1.149 -3.083", "H 1.277 -0.660 2.013", "H 2.872 1.937 0.085", "H 1.765 -3.777 0.597", "H 1.150 -2.935 -0.540", "H 0.783 1.229 -0.186", "H 2.789 0.920 -1.088", "H 2.295 -0.097 0.843", "H 2.004 -1.712 0.925", "H 0.154 -0.491 3.789", "H -0.734 -0.856 2.582"], "intermediate 3": ["C -0.067 2.422 -0.407", "Si -0.999 1.096 0.503", "C -0.633 1.121 2.320", "C -2.812 1.127 0.108", "O -0.341 -0.378 -0.160", "Si -0.499 -2.142 0.339", "F -1.768 -1.674 1.301", "F 0.656 -1.932 1.540", "F -0.730 -3.753 0.688", "F 0.615 -2.484 -0.847", "O 3.318 0.279 -0.962", "O 2.816 -0.326 1.372", "O -1.817 -2.290 -1.079", "O 1.127 0.020 -2.334", "H -0.379 3.410 -0.030", "H 1.019 2.326 -0.253", "H -0.271 2.393 -1.489", "H -0.995 2.074 2.742", "H 0.450 1.058 2.507", "H -1.131 0.298 2.851", "H -3.243 2.094 0.419", "H -2.975 1.014 -0.976", "H -3.353 0.324 0.629", "H 4.003 -0.326 -1.301", "H 3.081 0.003 0.060", "H 2.492 0.171 -1.543", "H 1.119 -0.720 -2.965", "H 2.631 0.476 1.888", "H 2.010 -0.886 1.446", "H -2.743 -2.369 -0.791", "H -1.662 -2.987 -1.741", "H 0.202 -0.252 -0.994", "H 0.882 0.811 -2.842"], "saddle 4": ["C 1.901 0.573 0.658", "Si 0.379 1.360 1.371", "C -0.196 0.568 2.951", "C 0.554 3.204 1.548", "O -0.822 1.061 0.180", "Si -1.911 -1.733 -0.212", "F -1.132 -2.250 1.155", "F -2.674 -3.121 -0.541", "F -2.412 -0.903 -1.557", "F -2.920 -0.829 0.712", "O -0.397 1.591 -2.226", "O 1.659 -3.134 -0.187", "O -0.343 -1.807 -0.980", "O 0.150 -0.704 -3.309", "H 1.787 -0.519 0.583", "H 2.115 0.969 -0.348", "H 2.773 0.785 1.298", "H -0.320 -0.518 2.826", "H -1.160 0.993 3.275", "H 0.539 0.746 3.754", "H -0.393 3.661 1.878", "H 1.326 3.445 2.298", "H 0.848 3.669 0.593", "H -0.420 -0.978 -4.048", "H -0.600 1.367 -1.212", "H -1.198 1.977 -2.625", "H -0.189 0.724 -2.715", "H 1.435 -4.072 -0.069", "H 1.997 -2.845 0.677", "H -0.170 -1.446 -1.902", "H 0.462 -2.339 -0.608", "H -1.733 1.306 0.409", "H 1.065 -0.802 -3.625"], "the products' complex": ["C -1.288 -1.782 -0.572", "Si -0.643 -1.438 1.133", "C -1.944 -1.658 2.436", "C 0.966 -2.273 1.509", "O -0.234 0.255 1.193", "Si 1.803 0.186 -2.706", "F 1.072 -0.897 -3.758", "F 2.523 1.296 -1.630", "F 2.799 0.703 -3.884", "F 2.333 -1.038 -1.773", "O -0.184 3.025 -1.117", "O -1.883 2.231 0.676", "O 0.337 0.945 -2.405", "O 2.016 1.239 1.006", "H -1.650 -2.822 -0.632", "H -0.504 -1.648 -1.332", "H -2.129 -1.114 -0.816", "H -2.821 -1.025 2.225", "H -1.557 -1.397 3.434", "H -2.281 -2.708 2.460", "H 0.824 -3.367 1.518", "H 1.723 -2.034 0.746", "H 1.351 -1.970 2.496", "H 2.683 0.700 1.460", "H 0.761 0.658 1.109", "H -0.868 2.776 -0.405", "H 0.617 3.342 -0.661", "H -2.063 2.840 1.413", "H -0.916 0.977 1.036", "H 0.063 2.154 -1.651", "H -0.435 0.595 -2.877", "H -2.752 1.990 0.310", "H 2.281 1.258 0.058"]}, "run_times": ["search by a learned potential (OrbMol-v2) plus a model of solvation (33 atoms): 1,689 s on 32 vCPUs (AMD EPYC).", "convergence of saddles, with the descents to their ends, by B3LYP-D4 in C-PCM water, in PySCF, 4 runs (33 atoms): 896 to 1,163 s each on 16 vCPUs (AMD EPYC, Intel Xeon).", "relaxation of the lowest candidates by B3LYP-D4 in C-PCM water, in PySCF, 6 runs (33 atoms): 154 to 783 s each on 16 vCPUs (AMD EPYC, Intel Xeon).", "vibrations by B3LYP-D4 in C-PCM water, in PySCF, 9 runs (33 atoms): 640 to 1,221 s each on 32 vCPUs (AMD EPYC, Intel Xeon).", "search by a learned potential (OrbMol-v2) plus a model of solvation, 3 runs (15 to 18 atoms): 20 to 392 s each on 16 vCPUs (AMD EPYC, Intel Xeon).", "relaxation of the lowest candidates by B3LYP-D4 in C-PCM water, in PySCF (18 atoms): 518 s on 8 vCPUs (AMD EPYC).", "vibrations by B3LYP-D4 in C-PCM water, in PySCF (18 atoms): 258 s on 16 vCPUs (AMD EPYC).", "relaxation of the lowest candidates by B3LYP-D4 in C-PCM water, in PySCF, 4 runs (2 to 15 atoms): 12 to 165 s each on 4 vCPUs (AMD EPYC, Intel Xeon).", "vibrations by B3LYP-D4 in C-PCM water, in PySCF, 4 runs (2 to 15 atoms): 7 to 311 s each on 4 vCPUs (AMD EPYC).", "search by a learned potential (OrbMol-v2) plus a model of solvation, 2 runs (2 to 5 atoms): 11 to 22 s each on 4 vCPUs (AMD EPYC, Intel Xeon).", "def2-TZVPD single points in PySCF, in four functionals in SMD water, and in ωB97M-V also in C-PCM and a vacuum, 9 runs (33 atoms): 754 to 975 s each on 8 vCPUs (AMD EPYC).", "def2-TZVPD single points in PySCF, in four functionals in SMD water, and in ωB97M-V also in C-PCM and a vacuum, 5 runs (2 to 18 atoms): 11 to 209 s each on 4 vCPUs (AMD EPYC, Intel Xeon)."]}